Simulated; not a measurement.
{"material": "amorphous Sb₂₁As₁₀Se₆₉", "family": "selector and phase-change alloys", "design": {"base": "Se", "second": "Sb", "second_percent": 21, "third": "As", "third_percent": 10, "fourth": null, "fourth_percent": 0}, "nominal_atomic_percent": {"As": 10.0, "Sb": 21.0, "Se": 69.0}, "method": "One cell of this glass. A learned potential (a NEP) made a melt of about 100 atoms at 1400 K. The DFT code then cooled it on r²SCAN+rVV10's own forces, from 1200 to 300 K at 14 K/ps under 0.3 GPa, at Γ, with large-core PAW datasets, a cutoff of 300 eV, a smearing of 0.15 eV, steps of 10 fs and a loose convergence of the electrons. It then relaxed the atoms and the volume at 0 K, with its usual datasets. One cell's values scatter about the glass's. The load was chosen to bring six trial glasses near their measured densities when a learned potential cooled them. So fast a quench leaves more disorder than a real glass has, and the composition may really crystallise or unmix. The DFT code calculated the cells in r²SCAN+rVV10 at Γ, without spin. A cell counts as relaxed if no force is over 0.15 eV/Å. A learned potential proposes how the ions follow a strain or a field, and directions in which it slides are pinned. That can leave one cell's modulus a fifth too high. The moduli are Voigt's averages, an upper bound. Neighbours are counted within 0.4 Å of the sum of their covalent radii but not across four-membered rings, and their means are over the atoms. The mean bond length averages each kind of bond's median. The formation energy is from the elements' crystals, in the same build and at the same cutoff but on their own k-meshes, with no correction. The electrons' responses are plain r²SCAN's. ε∞ and the Born charges are by perturbation theory, on a shifted 2×2×2 mesh. The spectrum is the DFT code's, of independent electrons on a 2×2×2 mesh, with the empty bands raised by HSE06's shift. Tauc's line is fitted where α is 100,000 to 400,000 per cm. The index is at 1550 nm, from that spectrum alone. The index leaves out the defects' absorption, below the Tauc gap or under 0.25 eV in r²SCAN. From that cut up to the foot of the range of Tauc's fit, or to 0.2 eV above the cut if that is higher, ε₂ is capped by a curve of Tauc's form, (1 − cut/E)², which is scaled to meet the spectrum there, so that ε₂ falls to zero with no step. That shape is a choice. The cut, and the share of ε₂ that the cap keeps, are the whole glass's. A nearly gapless cell's index can be a fifth from the others'. In plain r²SCAN this cell's gap is 1.30 eV at Γ, but 1.19 eV on the spectrum's mesh, so a gap at Γ overstates its band gap.", "check_against_measurements": "None of these values has been checked against measurements.", "atoms_in_the_cell": {"As": 10, "Sb": 22, "Se": 71}, "density_g_per_cm3": 4.715, "youngs_modulus_gpa": null, "mean_coordination": 2.33, "mean_bond_length_angstrom": 2.516, "formation_energy_ev_per_atom": -0.075, "static_dielectric_constant": 12.902, "refractive_index": 2.891, "tauc_gap_ev": null, "bulk_modulus_gpa": null, "shear_modulus_gpa": null, "electronic_dielectric_constant": 8.487, "hse06_gap_between_levels_at_gamma_ev": 1.731, "failures": [], "structure_relaxed_by_dft": {"cubic_cell_side_angstrom": 14.708, "positions_angstrom": {"As": [[14.286, 1.12, 3.041], [10.976, 3.404, 13.938], [9.633, 6.477, 9.78], [14.162, 12.543, 4.339], [7.882, 2.447, 4.892], [4.643, 1.05, 8.001], [6.562, 5.101, 1.135], [7.212, 3.387, 12.469], [10.317, 12.735, 13.018], [6.435, 3.49, 10.127]], "Sb": [[1.982, 12.633, 7.986], [4.613, 3.808, 13.233], [10.318, 6.77, 2.377], [9.254, 9.701, 11.92], [7.299, 6.085, 6.565], [14.243, 6.719, 9.053], [2.675, 14.404, 14.356], [9.793, 10.382, 1.398], [14.188, 9.062, 0.827], [11.155, 2.699, 3.741], [12.029, 2.187, 7.45], [9.391, 0.007, 1.269], [5.415, 11.537, 11.723], [7.492, 10.778, 7.875], [10.997, 11.701, 7.944], [11.385, 0.921, 11.054], [14.44, 8.285, 5.483], [5.767, 0.361, 2.064], [12.581, 6.502, 12.691], [2.65, 9.135, 11.85], [2.476, 6.004, 3.76], [3.959, 4.856, 7.4]], "Se": [[4.977, 12.056, 5.287], [6.886, 9.556, 10.869], [7.108, 1.428, 11.098], [8.147, 11.81, 2.87], [11.415, 1.88, 1.194], [4.884, 7.082, 6.447], [11.944, 4.101, 9.276], [2.364, 1.79, 8.217], [12.858, 14.614, 4.602], [6.279, 5.504, 3.499], [5.677, 3.369, 4.375], [4.609, 0.669, 5.589], [1.249, 1.828, 13.852], [13.055, 0.471, 9.075], [0.57, 10.787, 12.004], [12.363, 5.142, 0.222], [8.855, 5.618, 0.574], [12.536, 10.938, 3.318], [11.343, 12.302, 0.444], [2.866, 9.186, 2.402], [8.032, 9.992, 14.264], [5.238, 6.985, 0.429], [4.125, 10.314, 13.633], [13.056, 6.517, 6.752], [9.193, 11.978, 6.154], [3.168, 13.864, 11.878], [8.253, 8.078, 3.43], [2.656, 11.688, 5.639], [13.634, 3.331, 3.77], [0.005, 6.775, 3.371], [4.056, 3.391, 10.729], [14.381, 10.599, 9.85], [8.398, 3.173, 7.185], [9.849, 4.112, 10.333], [1.405, 7.606, 14.35], [6.924, 0.247, 5.38], [1.888, 4.635, 5.872], [9.222, 0.191, 13.401], [0.608, 11.381, 0.312], [9.675, 9.579, 8.684], [1.057, 1.815, 11.489], [4.39, 13.524, 8.744], [2.857, 5.991, 9.503], [5.159, 0.496, 14.248], [10.218, 5.032, 4.299], [1.133, 0.228, 6.977], [1.824, 4.337, 1.803], [9.637, 1.235, 7.76], [3.861, 10.504, 9.903], [12.766, 2.631, 12.607], [9.257, 7.059, 12.081], [1.635, 11.209, 2.451], [7.726, 2.002, 1.612], [1.761, 7.911, 8.54], [12.083, 9.244, 4.876], [5.201, 6.354, 12.865], [0.476, 6.411, 12.519], [1.767, 1.201, 4.119], [5.136, 9.795, 2.409], [12.827, 8.84, 9.805], [12.358, 8.886, 13.692], [7.341, 6.762, 9.074], [7.007, 12.942, 1.098], [14.207, 11.755, 6.513], [2.764, 2.225, 2.207], [12.416, 13.486, 12.123], [5.574, 9.868, 4.713], [9.744, 13.036, 9.911], [8.725, 8.123, 5.732], [7.499, 13.067, 9.2], [0.976, 14.213, 11.117]]}}, "notes_on_the_results": {"why_null": "Values of tauc_gap_ev that aren't known to be sound are left out. Values of youngs_modulus_gpa, bulk_modulus_gpa and shear_modulus_gpa that aren't known to be sound are left out."}, "run_times": ["melt and quench on a learned NEP in LAMMPS, and an anneal on PET-MAD-S 1.6, of which only 4 hot melts are used here, 6 runs (97 to 103 atoms): 1,151 to 1,372 s each on 4 vCPUs (AMD EPYC).", "r²SCAN+rVV10 dynamics in the DFT code, for one of a quench's four stages, 16 runs (97 to 103 atoms): 201 to 318 s each on one H100.", "r²SCAN+rVV10 relaxation, 4 runs (97 to 103 atoms): 121 to 197 s each on 8 vCPUs (AMD EPYC).", "r²SCAN optical spectrum and HSE06 levels in the DFT code, 4 runs (97 to 103 atoms): 208 to 354 s each on 16 vCPUs (Intel Xeon).", "r²SCAN+rVV10 elastic constants in the DFT code, with the ions' moves proposed by the learned potential PET-MAD-S 1.6, 4 runs (97 to 103 atoms): 191 to 436 s each on 16 vCPUs (AMD EPYC, Intel Xeon).", "r²SCAN response to a field in the DFT code, 3 runs (97 to 103 atoms): 22 to 25 s each on one H100.", "r²SCAN+rVV10 force constants in the DFT code, along moves proposed by the learned potential PET-MAD-S 1.6, 3 runs (97 to 103 atoms): 128 to 147 s each on 16 vCPUs (AMD EPYC)."]}